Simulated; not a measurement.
{"formula": "Pt9ZnSb2", "space_group": "P4/mmm", "property": "orbital make-up of the electronic states", "method": {"name": "r²SCAN, with Löwdin's projections of the states", "program": "our DFT code", "known_error": "In our tests on 61 crystals, our DFT code and VASP agreed within 0.05 eV on a centre and 1 point on a share nine times in ten, but another choice of orbitals often changes a share by 10 to 60% of itself, and typically moves a centre by 0.1 eV, or by 0.3 for an early metal's d and 0.7 for a metal's p."}, "notes": ["Our DFT code projects the states on free atoms' orbitals, made orthogonal by Löwdin's method, and our own script averages over energy, so counts and shares are approximate.", "A shell's centre is the mean energy of the middle 80% of its filled states, over all its element's atoms, and its marks are the means around their 10% and 90% points. Its count includes its share of the bonds, so a formally empty shell has one too.", "In our tests against measurement (in arXiv:1505.05245 and arXiv:2007.11150), r²SCAN put the d states of Zn and Cd 1.6 to 3.2 eV too high.", "Energies are from the Fermi level, and states are counted down to −12 eV, or −17 for Zn 3d, Sb 5s and Sb 5p. A shell may have gaps between its marks, so its centre is a mean and needn't be a level. Weight in a distant band can pull a mark far out, and the centre too.", "Densities of states are of both spins, and are converged to about 5%, except beside narrow peaks and in dips. Those at the Fermi level are averaged over about 0.1 eV, so beside a steep edge they take in its tail.", "The rest of the states lies in shells that aren't named, such as most elements' outer s, or in no orbital, as between the atoms. Most metals' empty p shells aren't projected on, so their neighbours' counts and shares take in part of that weight.", "These states are calculated without spin–orbit coupling, which would split Pt 5d and Sb 5p."], "values": {"filled_shells": {"Pt 5d": {"electrons_per_atom": 9.1, "centre_eV": -3.58, "lower_mark_eV": -6.2, "upper_mark_eV": -1.3}, "Zn 3d": {"electrons_per_atom": 10.0, "centre_eV": -7.38, "lower_mark_eV": -7.7, "upper_mark_eV": -6.2}, "Sb 5s": {"electrons_per_atom": 1.7, "centre_eV": -10.5, "lower_mark_eV": -12.7, "upper_mark_eV": -1.8}, "Sb 5p": {"electrons_per_atom": 3.0, "centre_eV": -6.17, "lower_mark_eV": -8.3, "upper_mark_eV": -2.6}}, "states_at_the_fermi_level_per_eV_per_atom": 0.38, "mean_states_per_eV_per_atom_in_ranges_from_the_fermi_level": {"−1.5 to 0 eV": 0.61, "−0.3 to 0 eV": 0.44, "0 to 0.3 eV": 0.32, "0 to 1.5 eV": 0.51}, "shares_at_the_fermi_level_percent": {"Pt 5d": 92, "Sb 5p": 6, "the rest": 2}, "states_at_the_fermi_level_per_eV_per_atom_of_its_element": {"Pt 5d": 0.46, "Zn 3d": 0.001, "Sb 5s": 0.007, "Sb 5p": 0.13}}, "structure": {"cell": {"a": 3.998, "c": 12.009}, "sites": [["Pt", "1a", 0, 0, 0], ["Pt", "2e", 0, 0.5, 0.5], ["Pt", "2g", 0, 0, 0.3349], ["Pt", "4i", 0, 0.5, 0.1591], ["Zn", "1c", 0.5, 0.5, 0], ["Sb", "2h", 0.5, 0.5, 0.3189]], "relaxed_in": "r²SCAN", "starting_structure": "a calculated one from the Alexandria database"}, "ground_state": {"method": "r²SCAN", "program": "our DFT code", "energy_above_hull_meV_per_atom": 51, "magnetic_order": "none"}, "notes_on_the_results": {"notes": ["Within 1.5 eV of the Fermi level the density of states, per eV and atom and averaged over about 0.1 eV, is highest (1.33) at the lower end of that range. Within 1.5 eV of the Fermi level it is lowest (0.30) at +0.15 eV."]}, "run_times": {"this_property": ["Our DFT code, r²SCAN single point with density of states (12 atoms, 243 k-points, 1,734-point k-mesh for the density of states): 26 s on 16 vCPUs (Intel Xeon)."]}}